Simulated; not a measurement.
{"formula": "Y2Ir3Al9", "space_group": "C2/c", "property": "Bader charges", "method": {"name": "r²SCAN, with Bader's analysis of the density", "program": "our DFT code", "known_error": "In our tests on over 100 crystals, our DFT code's and VASP's mean charges of an element differed by 0.01 e in the median, and by about 0.3 e at most, in perchlorates, where our DFT code's match a calculation with all the electrons."}, "notes": ["Sites are numbered by element in the order of the structure's list, and are given only where an element's atoms differ by 0.05 e or more.", "A Bader charge is not an oxidation state: in a salt it's usually smaller, and in an alloy it also counts how the atoms share the space.", "Our own script averages the atoms' charges, and gives any maximum of the density on a bond between two like atoms of a non-metal or metalloid to those atoms.", "Electrons between the atoms, as in an electride, count as an atom's unless the density has a maximum there.", "The values leave out spin–orbit coupling."], "values": {"mean_charges_e": {"Y": 1.56, "Ir": -5.13, "Al": 1.36}, "charges_of_unlike_sites_e": {"Al1": 1.05, "Al2": 1.48, "Al3": 1.61, "Al4": 1.04, "Al5": 1.48}, "mean_basin_volumes_Å3": {"Y": 15.3, "Ir": 38.7, "Al": 9.5}}, "structure": {"cell": {"a": 13.074, "b": 7.508, "c": 10.407, "beta": 114.72}, "sites": [["Y", "8f", 0.1688, 0.0834, 0.2494], ["Ir", "4c", 0.25, 0.25, 0], ["Ir", "8f", 0.0859, 0.2422, 0.5004], ["Al", "4e", 0, 0.3712, 0.25], ["Al", "8f", 0.0591, 0.0844, 0.9265], ["Al", "8f", 0.1003, 0.416, 0.0528], ["Al", "8f", 0.1038, 0.3155, 0.7479], ["Al", "8f", 0.2253, 0.4171, 0.4294]], "relaxed_in": "r²SCAN", "starting_structure": "a calculated one from the Alexandria database"}, "ground_state": {"method": "r²SCAN", "program": "our DFT code", "energy_above_hull_meV_per_atom": 0, "magnetic_order": "none"}, "run_times": {"this_property": ["Our DFT code, r²SCAN single point with Bader charges (28 atoms, 192 k-points): 69 s on 16 vCPUs (Intel Xeon)."]}}